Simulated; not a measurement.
{"formula": "Y5AsTe5", "space_group": "C2/m", "property": "optical response and colour of a metal", "method": {"name": "r²SCAN+rVV10", "program": "dft", "known_error": "In our tests on 21 metals, its reflectance near 633 nm missed the measured one by 4 percentage points in the median, but by 19 to 28 in copper, TiN and AuAl₂, and in an earlier test by 38 in VN."}, "notes": ["The spectrum is that of independent particles, without local fields or spin–orbit coupling. The free electrons' damping isn't calculated, but taken as 0.1 eV. The transitions between bands are smeared by 0.1 eV, and their lifetimes, which would smooth peaks and dips, are left out.", "A reflectance is a flat surface's at normal incidence, and the colour is that of its mirror reflection in daylight. They and ε are means over polarisations. The film is free-standing and has that mean ε, and the sunlight is AM1.5G. The sphere is far smaller than the wavelength, and a value for a range is a mean over photon energy.", "The lowest plasmon is taken as the first energy at which ε₁ rises through zero with an ε₂ under 2, or under 5 if that zero is sharp. The strongest peak of energy loss can lie far higher."], "values": {"unscreened_plasma_energy_of_free_electrons_eV": 3.37, "least_unscreened_plasma_energy_over_polarisations_eV": 2.98, "polarisation_of_plasmon_and_onset": "in the direction in which the crystal conducts best", "lowest_plasmon_eV": 1.3, "interband_onset_eV": null, "width_of_clear_window_above_plasmon_eV": 0.45, "reflectance_percent": {"450 nm": 31, "550 nm": 24, "633 nm": 21, "650 nm": 21}, "permittivity_at_633_nm": {"ε1": 6.4, "ε2": 2.7}, "interband_ε2": {"0.5 eV": 2.2, "0.75 eV": 4.9, "1 eV": 7.0, "1.25 eV": 3.2, "1.5 eV": 1.9, "2 eV": 2.7, "3 eV": 7.3, "5 eV": 8.3}, "colour_CIELAB": {"L*": 56, "a*": -1, "b*": -10, "C*": 10}, "sunlight_absorbed_by_an_opaque_piece_percent": 67, "daylight_through_a_10_nm_film_percent": 67, "width_of_hyperbolic_range_eV": 0.0, "absorption_of_a_small_sphere_in_water_um2_per_um3": {"400 to 700 nm": 6.9, "700 to 1350 nm": 14}, "mean_interband_ε2_from_800_to_2500_nm": 4.2}, "structure": {"cell": {"a": 13.554, "b": 6.076, "c": 8.534, "beta": 108.67}, "sites": [["Y", "2a", 0, 0, 0], ["Y", "4i", 0.3424, 0, 0.16], ["Y", "4i", 0.3438, 0, 0.6815], ["As", "2b", 0, 0.5, 0], ["Te", "2d", 0, 0.5, 0.5], ["Te", "4i", 0.1694, 0, 0.337], ["Te", "4i", 0.1635, 0, 0.824]], "relaxed_in": "r²SCAN+rVV10", "starting_structure": "a guess, made by putting other elements into a known structure and scaling its cell"}, "ground_state": {"method": "r²SCAN+rVV10", "program": "dft", "energy_above_hull_meV_per_atom": 17, "magnetic_order": "none"}, "notes_on_the_results": {"notes": ["The free electrons' plasma energy is 3.37 eV (3.7 along b, 3.4 at 36° from c and 3.0 at 17° from a). The plasmon is given for light polarised in the direction in which the crystal conducts best. With the transitions between bands, the lowest plasmon lies at 1.30 eV, where that polarisation's ε₁ rises through zero and ε₂, with the free electrons' part, is 1.2.", "Up to 8 eV, the mean ε₂ of the transitions between bands has local peaks of 7.1 at 1.0 eV and 8.8 at 3.6 eV. For light polarised in the direction in which the crystal conducts best, the ε₂ of the transitions between bands is already over 1 at 0.3 eV, the lowest energy that is looked at, so no onset is given. But it falls under 1 higher up. Counting only energies below 5 eV, it stays there longest from 1.12 eV, and that stretch ends at 1.75 eV. It stays under 1 from the plasmon up to 1.75 eV, which is a clear window of 0.45 eV.", "At 633 nm, depending on the polarisation, the reflectance runs from 20 to 24%, a contrast of 4 points.", "Between 0.5 and 5 eV, a small sphere of it in water absorbs with its most prominent peak at 1.13 eV, where its cross-section for each volume is 31 μm² per μm³ and ε is −3.1 + 1.9i for the polarisation that absorbs most. By 5 eV that cross-section has risen further, to 40. The sphere's plasmon needs ε₁ near −3.5 and a small ε₂.", "From 5.89 eV to 6.17 eV, ε₁ is negative for one polarisation and positive for another, and that is the widest of several such stretches. But to count as hyperbolic it has to be larger in size than ε₂ in both, and no such range is 0.05 eV wide. Within that stretch it comes nearest at 6.09 eV, where ε is −0.35 + 9.1i along c and 0.32 + 8.4i perpendicular to the bc plane."]}, "run_times": {"this_property": ["r²SCAN+rVV10 single point with independent-particle optics (11 atoms, 200 k-points, 100-point k-mesh for the optics, 192 bands, k·p interpolation between the k-points): 56 s on 16 vCPUs (AMD EPYC)."]}}